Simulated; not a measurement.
{"formula": "Bi3(TeO6)(BO3)", "space_group": "P6_3", "property": "Seebeck coefficient against doping and temperature", "of": {"carriers": "electrons"}, "method": {"name": "Boltzmann equation at a constant relaxation time, on r²SCAN's bands with spin–orbit coupling", "program": "The DFT code and BoltzTraP2 26.3.1", "known_error": "In our only tests with gaps over 1 eV in r²SCAN, on three oxides and TiCoSb, whose gaps reach 2.2 eV, it fell short of all 14 measured coefficients, typically by a third."}, "notes": ["BoltzTraP2 interpolated the bands from 108 k-points that symmetry leaves distinct, and misses further points near the edges by about 3 meV.", "Each mass is that of one parabolic band with as many electrons and the same conductivity or Seebeck coefficient.", "The values without an axis are for grains of all orientations side by side.", "While one sign of carrier conducts, the coefficient depends on how the relaxation time changes with energy, and not on its length. The second set of values has scattering in proportion to the density of states, which in doped crystals missed measurements by more, nearly always falling short, and sometimes had the wrong sign.", "The highest power factor is sought among the dopings of 10¹⁷ to 10²¹ per cm³ that give the coefficient the carriers' own sign, and leave the Fermi level within 0.5 eV of the gap.", "Doping only moves the Fermi level in the static crystal's bands, which is crude at 10²¹ per cm³. Phonon drag and polarons are left out, and whether the crystal can be so doped or so heated isn't calculated.", "The remaining notes are on the crystal's structure and ground state.", "With spin–orbit coupling a gap in r²SCAN is usually too narrow, so it needn't be nearer the real one than the gap without."], "structure": {"cell": {"a": 8.798, "c": 5.87}, "sites": [["Bi", "6c", 0.0491, 0.3466, 0], ["B", "2a", 0, 0, 0.1851], ["Te", "2b", "1/3", "2/3", 0.5275], ["O", "6c", 0.079, 0.1799, 0.6798], ["O", "6c", 0.1249, 0.5842, 0.7161], ["O", "6c", 0.2141, 0.7538, 0.3395]], "relaxed_in": "r²SCAN", "starting_structure": "a measured one from the Crystallography Open Database"}, "values": {"net_doping_per_cm3": [1e+18, 1e+19, 1e+20, 1e+21], "seebeck_coefficient_microvolt_per_K": {"300 K": [-512, -316, -137, -24], "600 K": [-597, -400, -207, -50], "900 K": [-644, -446, -251, -75]}, "seebeck_coefficient_with_scattering_by_density_of_states_microvolt_per_K": {"300 K": [-458, -264, -97, 16], "600 K": [-543, -346, -156, 7], "900 K": [-590, -391, -196, -17]}, "seebeck_coefficient_by_axis_microvolt_per_K": {"a": {"300 K": [-516, -319, -139, -33], "600 K": [-603, -405, -213, -58], "900 K": [-650, -452, -257, -79]}, "c": {"300 K": [-508, -312, -133, -1], "600 K": [-588, -390, -197, -32], "900 K": [-632, -434, -238, -66]}}, "conductivity_over_relaxation_time_1e18_per_ohm_m_s": {"300 K": [0.036, 0.36, 3.5, 22], "600 K": [0.032, 0.32, 3.1, 19], "900 K": [0.026, 0.26, 2.5, 16]}, "conductivity_over_relaxation_time_by_axis_1e18_per_ohm_m_s": {"a": {"300 K": [0.034, 0.34, 3.3, 24], "600 K": [0.031, 0.31, 3.0, 21], "900 K": [0.026, 0.26, 2.5, 17]}, "c": {"300 K": [0.041, 0.4, 3.8, 18], "600 K": [0.035, 0.34, 3.2, 16], "900 K": [0.027, 0.27, 2.5, 14]}}, "fermi_level_above_the_conduction_band_bottom_eV": {"300 K": [-0.09, -0.02, 0.06, 0.26], "600 K": [-0.23, -0.11, 0.02, 0.24], "900 K": [-0.41, -0.23, -0.04, 0.21]}, "conductivity_mass_in_electron_masses": {"300 K": [0.79, 0.79, 0.81, 1.3], "600 K": [0.88, 0.88, 0.92, 1.5], "900 K": [1.1, 1.1, 1.1, 1.7]}, "seebeck_mass_in_electron_masses": {"300 K": [1.2, 1.2, 1.2, 0.8], "600 K": [1.1, 1.1, 1.1, 0.85], "900 K": [1.1, 1.1, 1.1, 0.87]}, "highest_power_factor_over_relaxation_time_1e10_W_per_m_K2_s": {"300 K": 6.6, "600 K": 14, "900 K": 18}, "doping_at_that_power_factor_per_cm3": {"300 K": 9e+19, "600 K": 2e+20, "900 K": 2e+20}, "seebeck_coefficient_at_that_power_factor_microvolt_per_K": {"300 K": -142, "600 K": -166, "900 K": -179}, "gap_of_these_bands_eV": 2.88}, "ground_state": {"method": "r²SCAN", "program": "dft", "energy_above_hull_meV_per_atom": 0, "magnetic_order": "none"}, "notes_on_the_results": {"notes": ["The bands have a gap of 2.88 eV, against a gap of 3.33 eV without spin–orbit coupling.", "Within 0.3 eV of their bottom, the conduction bands have minima at a point near k = (0, 0, 0.43) (2 valleys, in one spin–orbit branch) and at Γ (one valley, 0.01 eV higher). Here k is in the reciprocal axes of the conventional cell. Valleys with a barrier of under 15 meV between them count as one. Where the coupling parts the spins, a valley that is named for a point may lie beside it.", "The remaining notes are on the crystal's structure and ground state.", "Without spin–orbit coupling, a wide gap in r²SCAN of an oxide of Bi is typically within about 10% of the measured edge of absorption."]}, "run_times": {"this_property": ["r²SCAN+SOC single point with band energies, 3 runs (28 atoms, 36 k-points): from 63 s (bands at 20 k-points) to 2.1 min (bands at 91 k-points) on 16 vCPUs (Intel Xeon), summing to 5.2 min.", "BoltzTraP2, band interpolation and Boltzmann transport (28 atoms, 30 bands, 108 irreducible k-points): 5 s on 4 vCPUs (AMD EPYC).", "BoltzTraP2, band interpolation and search for valleys (28 atoms, 30 bands, 108 irreducible k-points): 2 s on 4 vCPUs (AMD EPYC).", "Together these used 83 vCPU-minutes."]}}